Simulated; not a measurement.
{"fragment": "C2H5", "formula": "C2H5", "face": "CoAl(110)", "about": "Part of a network of reactions for the thermal atomic layer deposition of CoAl on itself. The slab was cut from the crystal at rev-vdW-DF2's lattice (a = 2.839 Å), and is 6.2 Å thick, with its lowest 50% of atoms held and Al and Co outermost. It's the face that NiAl and RhAl have lowest in rev-vdW-DF2, and its surface energy is 5% above that of CoAl's own lowest, (210), at the middle of the film's range of chemical potentials. In rev-vdW-DF2's tests of this slab with Cl, CO and an adatom, a finer k-mesh than the energies' moved an energy of adsorption by up to 0.02 eV (0.8%), a wider cell (where the site was the same) by 0.006 eV (0.3%), and more held layers by 0.04 eV (1.9%), where the percentages are of those energies' mean size. The clean slab has no moment in rev-vdW-DF2, but r²SCAN+rVV10 has a magnetic state that is 41 meV an atom lower, which isn't used.", "method": "Plane-wave PAW DFT. rev-vdW-DF2 made the structures and vibrations, from starts that learned potentials proposed, and r²SCAN+rVV10, optB88-vdW and RPBE are single points on those structures. optB88-vdW is close kin to rev-vdW-DF2, so their agreement shows little, and RPBE has no dispersion, so it binds large fragments too weakly. A star marks what is adsorbed. Each fragment is alone in its cell on a clean face, where a film that grows is crowded and rough. Energies are electronic, with no zero-point energy unless they say so. The slab is Al32Co32, with its lowest 32 atoms held, in a cell of 0.91 nm² by 22.5 Å, with a dipole correction. Its k-mesh is 2×2 shifted for structures and 3×3 shifted for energies, which are extrapolated from a Gaussian smearing of 0.2 eV. Each energy had a search for lower electronic states. rev-vdW-DF2's also tested for a magnet, and the other methods have spin only where it found one. Free molecules and solids were relaxed in rev-vdW-DF2 too, in cells and meshes of their own, and each method has one cutoff for them and the slab. Atoms count as bonded within 1.22 times the sum of their covalent radii plus 0.1 Å, and hollows of different stacking aren't told apart. Wavenumbers are with the slab held still, so by the reduced mass the stretch of a bond to one of its atoms is too low, by up to about half where that atom is much the lighter.", "search": "The learned potential PET-MAD relaxed 40 starts, which were made by docking it at random sites. It then tried 16 changes to the lowest. Another learned potential relaxed 96 more starts. DFT relaxed 5 of the proposed structures.", "known_errors": ["Against 9 binding energies of H, O and small molecules on Ru, Rh and Ir, derived from measurements, the mean absolute error was 0.33 eV (29% of the mean size) in rev-vdW-DF2, 0.49 (43%) in r²SCAN+rVV10, 0.33 (29%) in optB88-vdW and 0.29 (25%) in RPBE. In rev-vdW-DF2, all of them were too strong. RPBE's error is mostly that of NH₃ and two alkanes, which it binds too weakly or not at all. In rev-vdW-DF2, 7 differences between them of over 0.2 eV (0.61 on average) were 25% off, and 100% had the right sign. So rev-vdW-DF2 missed our pass mark (0.2 eV and 25%, with differences under 50% off and 85% right in sign). Trends between faces are barely tested. No measured case had a halogen, a precursor or a large ligand, or was on Mo or a compound.", "A random 75 early fragments were searched again, about three times as hard and from another seed. In rev-vdW-DF2 that found a state over 0.1 eV lower (3% of a mean formation energy) in 6 of them, by at most 0.8 eV. The larger ones among them had had about 50 to 65 starts on PET-MAD, where later ones have 112."], "formation_energy_eV": {"reaction": "2 CH4(g) → C2H5* + 1.5 H2(g)", "rev-vdW-DF2": 0.94, "r²SCAN+rVV10": 0.9, "optB88-vdW": 1.01, "RPBE": 1.75, "range": "0.85 eV, 74% of their mean size (0.11 eV without RPBE)", "signs": "agree"}, "in_rev-vdW-DF2": {"bonded": "C to 1 Al and 2 Co", "bonds_to_the_slab_Å": {"C1–Co(s)": [2.19, 2.19], "C1–Al(s)": [2.2]}, "own_bonds_Å": {"C1–H2": 1.14, "C1–H3": 1.14, "C1–C4": 1.55, "C4–H5": 1.1, "C4–H6": 1.1, "C4–H7": 1.1}, "bader_charge_e": -0.59, "bader_charges_e": {"C1": -0.62, "H2": 0.0, "H3": -0.0, "C4": 0.0, "H5": 0.01, "H6": 0.01, "H7": 0.01}, "work_function_eV": {"clean": 5.0, "with_it": 4.5}, "d_band_centre_of_the_bonded_atoms_when_clean_eV": -0.72, "largest_move_of_a_slab_atom_Å": 0.16, "wavenumbers_cm-1": "108 129 134 229 301 322 442 927 927 962 1194 1203 1229 1355 1424 1433 2558 2565 2913 2974 2986", "poses_and_their_eV_above_it_on_the_structures_mesh": [["C to 1 Al and 2 Co", 0.0], ["C to 1 Al and 2 Co; H to 1 Co", 0.03], ["C to 1 Al and 2 Co; H to 1 Co (×2); C to 1 Co", 0.13], ["C to 1 Al and 1 Co; H to 1 Co", 0.25]], "structure_Å": "C1 0.00 0.00 1.54; H2 -0.04 1.12 1.74; H3 -1.07 -0.33 1.74; C4 0.87 -0.62 2.67; H5 0.46 -0.33 3.65; H6 1.91 -0.27 2.62; H7 0.89 -1.72 2.62; Al(s) 1.25 -0.88 -0.04; Co(s) 0.30 1.42 -0.10; Co(s) -1.23 -0.76 -0.10"}, "run_times": ["a search for a fragment's poses with the learned potential PET-MAD (71 atoms): 246 s on 16 vCPUs (AMD EPYC).", "relaxations with a learned potential, and not DFT (71 atoms): 15 s on one shared H100.", "rev-vdW-DF2 relaxation of a slab, 6 runs (64 to 71 atoms): 17 to 107 s each on 16 vCPUs (AMD EPYC).", "rev-vdW-DF2 single point on a slab, with a search for lower electronic states, 3 runs (64 to 71 atoms): 11 to 329 s each on 16 vCPUs (AMD EPYC).", "r²SCAN+rVV10 single point on a slab, with a search for lower electronic states, 2 runs (64 to 71 atoms): 62 to 108 s each on 16 vCPUs (AMD EPYC).", "optB88-vdW single point on a slab, with a search for lower electronic states, 2 runs (64 to 71 atoms): 23 to 45 s each on 16 vCPUs (AMD EPYC).", "RPBE single point on a slab, with a search for lower electronic states, 2 runs (64 to 71 atoms): 15 to 34 s each on 16 vCPUs (AMD EPYC).", "rev-vdW-DF2 force constants of an adsorbate by finite differences in the DFT code, 2 runs (71 atoms): 226 to 270 s each on 16 vCPUs (AMD EPYC)."]}